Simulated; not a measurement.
{"material": "amorphous Si₈₄C₁₆ at 2.512 g/cm³", "nominal_atomic_percent": {"C": 16.0, "Si": 84.0}, "how_its_cells_were_made": "Learned potentials (NEPs) cooled 6 melts of about 100 atoms (starting temperature 2600 to 3400 K) at 6.3 to 110 K/ps, at the stated density. Of several coolings of each, the amorphous one of lowest energy was annealed by the learned potential PET-MAD. The amorphous ones were 1 from NEP89 and 5 from the NEP fitted to PBEsol. VASP, in r²SCAN+rVV10 without spin, then relaxed each glass's atoms at 0 K. Springs hindered gas molecules from forming while it was hot. The density is an input. So fast a quench leaves far more dangling bonds than a real film has, and the composition may really crystallise or unmix.", "cell": "Number 3 of 6. One cell's values scatter about the glass's.", "atoms_in_the_cell": {"C": 16, "Si": 84}, "structure": {"method": "A learned potential's quench, last relaxed in r²SCAN+rVV10 by our DFT code.", "cubic_cell_side_angstrom": 11.903, "positions_angstrom": {"C": [[6.82, 5.18, 8.03], [8.96, 11.66, 11.59], [10.46, 0.32, 2.26], [10.27, 9.14, 1.12], [6.8, 4.3, 2.72], [9.65, 5.22, 3.76], [9.71, 8.28, 4.33], [7.26, 6.26, 5.07], [9.15, 4.21, 6.47], [11.39, 1.62, 11.49], [6.18, 3.31, 5.58], [8.03, 10.1, 2.33], [8.28, 6.92, 1.94], [8.29, 2.3, 0.92], [10.96, 2.95, 2.29], [8.64, 2.28, 4.05]], "Si": [[3.29, 0.15, 0.1], [3.0, 1.84, 5.13], [6.78, 7.33, 0.86], [7.9, 5.71, 3.37], [9.41, 1.96, 2.4], [7.26, 11.0, 3.78], [9.91, 6.0, 7.06], [8.83, 0.57, 4.84], [4.92, 2.58, 11.71], [3.45, 3.55, 1.29], [5.17, 6.08, 8.22], [8.5, 7.56, 5.74], [1.04, 5.0, 3.14], [4.6, 10.13, 9.48], [3.61, 1.54, 9.97], [7.3, 4.71, 6.28], [4.91, 7.0, 2.37], [0.65, 0.02, 8.3], [1.02, 8.95, 3.51], [5.93, 8.25, 8.84], [6.58, 1.37, 0.91], [3.0, 11.43, 8.27], [11.21, 7.9, 8.23], [2.37, 3.52, 9.72], [10.9, 11.82, 4.07], [10.55, 6.6, 4.64], [8.33, 10.89, 8.32], [3.38, 9.34, 11.32], [6.08, 1.72, 6.64], [1.4, 10.54, 11.81], [8.31, 6.07, 8.78], [5.81, 0.85, 3.04], [9.71, 8.64, 11.19], [2.21, 1.58, 1.55], [11.83, 3.14, 3.99], [6.91, 3.84, 9.38], [10.77, 6.6, 10.92], [0.88, 4.15, 7.95], [9.08, 8.52, 2.52], [11.01, 4.62, 9.66], [2.32, 9.49, 7.07], [11.87, 11.88, 10.52], [11.75, 1.49, 1.44], [4.42, 3.92, 5.05], [9.3, 5.75, 0.77], [9.83, 10.74, 10.18], [0.93, 6.91, 0.09], [3.46, 0.62, 3.21], [1.52, 4.75, 0.86], [0.69, 1.34, 5.13], [7.57, 7.62, 10.52], [11.05, 9.62, 4.75], [3.02, 10.21, 3.37], [3.94, 5.34, 10.12], [4.08, 6.01, 6.14], [0.42, 3.3, 11.14], [9.73, 3.69, 4.79], [9.57, 2.65, 7.5], [7.61, 4.07, 1.0], [8.23, 0.85, 6.97], [3.95, 10.11, 5.49], [5.67, 1.88, 8.9], [1.8, 6.08, 6.67], [9.52, 10.89, 1.35], [7.4, 9.08, 7.17], [6.87, 2.8, 3.9], [11.88, 9.87, 6.96], [1.66, 7.68, 8.38], [5.92, 4.65, 11.29], [0.99, 6.8, 4.57], [5.65, 7.22, 4.67], [9.14, 3.18, 9.69], [10.76, 4.79, 2.27], [6.6, 9.68, 1.13], [6.38, 11.62, 9.44], [2.64, 7.25, 10.46], [4.18, 0.35, 6.42], [11.85, 2.05, 7.23], [4.88, 4.66, 2.79], [9.41, 1.61, 11.43], [6.13, 9.48, 5.25], [7.09, 11.42, 11.58], [4.29, 9.21, 1.66], [0.26, 8.91, 1.25]]}}, "density": {"method": "It's an input.", "g_per_cm3": 2.51}, "pressure": {"method": "The static pressure at that density, in r²SCAN+rVV10 by our DFT code.", "known_error": "It was within 1.5 GPa of VASP's in 19 films. It depends on the quench, and isn't a prediction of a deposited film's stress.", "gpa": -0.2}, "thermal_conductivity": {"method": "Calculated by the harmonic theory of Allen and Feldman, in r²SCAN+rVV10 without spin, by our plane-wave PAW DFT code. That relaxed the cell's atoms again at its volume, to 0.003 eV/Å, and found its force constants by perturbation theory, at 500 eV and the k-point (¼, ¼, ¼). They were interpolated to 4×4×4 wavevectors. The long-ranged forces of the Born charges are left out in this cell, where the filled and empty levels at that k-point, which may be a defect's, lie within 0.5 eV, and the levels there are smeared by 0.05 eV. A mode's diffusivity sums its couplings to the others by the heat flux, and we gave that sum's delta function a Gaussian's standard deviation of 1.2 meV, which is four spacings of the lower half of the modes. The modes have Bose–Einstein statistics, and the structure is frozen at every temperature. Anharmonicity, the long free paths of sound waves, any electrons' heat and a film's interfaces are left out.", "known_error": "It failed its check, and can read far too low. For 17 films of silicon nitride, silicon and carbon at room temperature, it gave a median 0.7 of the measured value, and 0.4 to 1.0 for eight in ten. It told them apart no better than one constant does. Hydrogenated silicon came out at a third of the measured value, and a bulk diamond-like carbon at under a tenth. Three carbon films read 0.8 to 1.5 at room temperature, and 0.4 to 0.9 at 100 K.", "cautions": ["Some of these results are doubtful; see the notes after them."], "at_300_k_w_per_m_k": 0.787, "along_x_y_and_z_at_300_k_w_per_m_k": [0.734, 0.886, 0.74], "by_temperature_w_per_m_k": {"100 K": 0.426, "150 K": 0.589, "200 K": 0.687, "250 K": 0.748, "300 K": 0.787, "400 K": 0.83, "500 K": 0.852, "600 K": 0.865}, "notes_on_the_results": {"cautions": ["In this cell, halving or doubling the Gaussian changes the value at 100 K by 17%."]}}, "run_times": ["r²SCAN+rVV10 relaxation, perturbation theory and Allen–Feldman sums in our DFT code (100 atoms): 698 s on 16 vCPUs (AMD EPYC)."]}